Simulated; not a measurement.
{"material": "amorphous Ge₄₉As₁₁Te₄₀", "family": "selector and phase-change alloys", "design": {"base": "Ge", "second": "Te", "second_percent": 40, "third": "As", "third_percent": 11, "fourth": null, "fourth_percent": 0}, "nominal_atomic_percent": {"As": 11.0, "Ge": 49.0, "Te": 40.0}, "method": "One cell of this glass, which learned potentials quenched from the melt and DFT then relaxed. One cell's values scatter about the glass's. The melts were cooled under a load, which was chosen to bring six trial glasses near their measured densities. So fast a quench leaves more disorder than a real glass has, and the composition may really crystallise or unmix. VASP then calculated the cells in r²SCAN+rVV10 at one k-point, without spin. A cell counts as relaxed if no force is over 0.15 eV/Å. A learned potential proposes how the ions follow a strain or a field, and directions in which it slides are pinned. That can leave one cell's modulus a fifth too high. The moduli are Voigt's averages, an upper bound. Neighbours are counted within 0.4 Å of the sum of their covalent radii but not across four-membered rings, and their means are over the atoms. The mean bond length averages each kind of bond's median. The formation energy is from the elements' crystals and molecules, whose runs had their own cutoff and k-meshes, with no correction. The electrons' responses are plain r²SCAN's. The spectrum is of independent electrons on a finer mesh, with the empty bands raised by HSE06's shift. Tauc's line is fitted where α is 100,000 to 400,000 per cm. The index is at 1550 nm, from that spectrum alone. The index leaves out the defects' absorption, below the Tauc gap or under 0.25 eV in r²SCAN. A nearly gapless cell's index can be a fifth from the others'.", "check_against_measurements": {"summary": "Against measurements on chalcogenide films and glasses, this method's mean error, and its root-mean-square error in a change, were: density 3% low and 4% (32 cases, and 1 with no value); Young's modulus 14% low and 20% (32 cases); index 7% high and 11% (18 cases); dielectric constant κ 4% high and 24% (8 cases, and 2 with no value); Tauc gap 22% low and 29% (27 cases). Over amorphous materials of all sorts, they were 1% high and 2% for 50 bond lengths, and 1% high and 13% for 53 coordination numbers. Between like materials the Tauc gap did no better than predicting no change. There were too few cases to judge dielectric constant κ. No formation energy or thermal conductivity was compared.", "properties": {"density": {"bar": "met", "least_change_taken_as_resolved": "10%"}, "Young's modulus": {"bar": "missed, with an error in a change of 20%, against a bar of 13% and 44% for predicting no change", "least_change_taken_as_resolved": "22%"}, "refractive index": {"bar": "missed, with an error in a change of 11%, against a bar of 3.5% and 22% for predicting no change", "least_change_taken_as_resolved": "13%"}, "mean bond length": {"bar": "missed, with an error in a change of 2.7% among films, against a bar of 2% and 22% for predicting no change", "least_change_taken_as_resolved": "4%"}, "mean coordination number": {"bar": "missed, with an error in a change of 13% (15% among films), against a bar of 10% and 69% for predicting no change", "least_change_taken_as_resolved": "17%"}}, "failed": {"Tauc gap, between like materials": "an error in a change of 29%, against a bar of 9% and 24% for predicting no change"}}, "atoms_in_the_cell": {"As": 10, "Ge": 48, "Te": 39}, "density_g_per_cm3": 5.331, "youngs_modulus_gpa": 30.644, "mean_coordination": 3.134, "mean_bond_length_angstrom": 2.621, "formation_energy_ev_per_atom": 0.097, "bulk_modulus_gpa": 22.181, "shear_modulus_gpa": 12.067, "failures": [], "structure_from_the_learned_potential": {"cubic_cell_side_angstrom": 14.156, "positions_angstrom": {"As": [[12.414, 7.779, 2.225], [12.495, 9.538, 10.117], [13.704, 5.748, 2.943], [9.869, 5.437, 9.352], [13.965, 5.573, 6.842], [10.147, 2.109, 3.955], [1.85, 2.318, 2.646], [13.264, 6.198, 12.572], [14.052, 1.106, 3.497], [4.659, 5.507, 11.292]], "Ge": [[7.319, 12.855, 9.501], [5.978, 3.492, 0.98], [2.639, 3.052, 8.63], [8.017, 11.662, 4.776], [4.389, 4.001, 13.248], [9.296, 4.28, 7.199], [7.112, 11.565, 0.97], [3.467, 3.962, 6.475], [8.143, 3.806, 10.066], [3.305, 0.839, 4.126], [0.369, 8.27, 12.901], [6.661, 9.053, 11.618], [9.853, 3.964, 13.537], [12.475, 1.276, 9.19], [3.33, 12.014, 7.367], [12.094, 2.091, 2.402], [2.485, 5.09, 10.116], [2.055, 0.96, 0.59], [1.684, 11.27, 10.809], [1.472, 4.738, 5.164], [5.112, 13.113, 3.794], [12.341, 5.682, 5.04], [1.939, 7.249, 8.928], [8.932, 9.782, 6.21], [1.165, 8.868, 5.336], [0.186, 13.231, 11.61], [5.911, 10.786, 9.954], [14.052, 0.64, 13.559], [5.82, 4.255, 9.563], [11.193, 7.801, 4.366], [7.219, 1.758, 5.3], [0.334, 2.339, 5.609], [0.074, 9.146, 3.059], [1.424, 12.956, 3.574], [1.065, 4.792, 12.123], [4.843, 2.578, 4.951], [6.955, 0.497, 3.107], [0.614, 11.512, 0.345], [11.068, 3.689, 5.64], [14.093, 7.988, 7.503], [12.358, 1.887, 6.756], [9.095, 7.458, 1.073], [0.022, 2.551, 11.971], [7.115, 6.593, 12.128], [4.022, 7.495, 7.505], [10.011, 9.634, 10.055], [5.262, 5.36, 7.452], [8.714, 10.281, 12.099]], "Te": [[11.603, 9.882, 5.88], [6.17, 0.939, 0.696], [11.644, 0.457, 0.409], [1.74, 9.013, 0.948], [8.634, 7.723, 8.797], [0.958, 1.145, 9.845], [7.863, 2.614, 12.288], [6.39, 7.221, 0.596], [2.749, 10.959, 4.882], [8.797, 1.969, 8.336], [12.549, 9.989, 12.722], [2.432, 8.616, 11.19], [8.21, 12.795, 12.042], [9.417, 10.126, 0.464], [13.292, 11.582, 2.697], [9.484, 11.621, 8.395], [7.316, 5.294, 5.841], [4.075, 12.305, 11.091], [2.969, 12.703, 1.161], [6.119, 10.491, 3.326], [4.846, 1.863, 9.412], [9.02, 13.096, 2.758], [2.332, 5.145, 0.201], [5.275, 9.845, 7.546], [1.003, 11.213, 8.306], [8.319, 4.479, 1.584], [3.286, 7.326, 4.96], [2.033, 0.449, 6.419], [3.452, 1.625, 12.574], [8.684, 8.032, 3.85], [10.997, 0.089, 5.423], [11.845, 3.151, 10.913], [12.846, 6.916, 10.05], [9.811, 6.557, 12.527], [12.364, 4.347, 1.132], [5.318, 9.684, 13.79], [4.713, 4.416, 3.054], [12.006, 13.102, 10.431], [6.43, 13.363, 6.193]]}}, "structure_relaxed_by_dft": {"cubic_cell_side_angstrom": 14.21, "positions_angstrom": {"As": [[12.332, 7.84, 2.333], [12.523, 9.555, 10.176], [13.682, 5.826, 2.918], [9.845, 5.466, 9.48], [14.205, 5.644, 6.836], [10.275, 2.119, 3.981], [1.98, 2.308, 2.546], [13.332, 6.206, 12.594], [14.167, 1.19, 3.416], [4.54, 5.549, 11.219]], "Ge": [[7.267, 12.867, 9.591], [5.937, 3.575, 0.946], [2.419, 3.007, 8.434], [8.195, 11.879, 4.708], [4.377, 4.04, 13.187], [9.458, 4.299, 7.285], [7.084, 11.671, 0.906], [3.522, 4.086, 6.519], [8.062, 3.823, 10.073], [3.401, 0.893, 4.133], [0.385, 8.279, 12.998], [6.686, 8.971, 11.73], [9.857, 3.902, 13.573], [12.652, 0.984, 9.148], [3.486, 12.152, 7.333], [12.176, 2.13, 2.36], [2.404, 5.053, 10.027], [2.121, 0.911, 0.497], [1.815, 11.443, 10.836], [1.711, 4.988, 5.05], [5.298, 13.377, 3.8], [12.456, 5.694, 5.099], [1.955, 7.304, 8.95], [8.926, 9.919, 6.245], [1.17, 8.973, 5.427], [0.079, 13.166, 11.75], [5.971, 10.719, 10.066], [14.099, 0.653, 13.613], [5.747, 4.271, 9.527], [11.16, 7.79, 4.51], [7.306, 1.953, 5.395], [0.392, 2.46, 5.536], [14.171, 9.193, 3.166], [1.389, 13.061, 3.634], [1.033, 4.736, 12.107], [4.887, 2.645, 5.025], [7.07, 0.779, 3.042], [0.588, 11.516, 0.491], [11.258, 3.643, 5.729], [14.17, 8.052, 7.583], [12.532, 1.739, 6.724], [9.102, 7.4, 1.168], [14.172, 2.505, 11.925], [7.159, 6.473, 12.253], [4.059, 7.56, 7.532], [10.018, 9.674, 10.13], [5.367, 5.434, 7.402], [8.687, 10.325, 12.167]], "Te": [[11.585, 9.893, 6.005], [5.849, 0.97, 0.745], [11.698, 0.41, 0.408], [1.68, 8.987, 1.07], [8.664, 7.764, 8.819], [1.016, 0.857, 10.04], [7.789, 2.637, 12.321], [6.364, 7.171, 0.684], [2.792, 11.025, 4.897], [8.888, 1.968, 8.389], [12.58, 9.954, 12.775], [2.377, 8.806, 11.238], [8.248, 12.894, 12.115], [9.353, 10.121, 0.501], [13.307, 11.645, 2.866], [9.498, 11.697, 8.468], [7.467, 5.1, 5.805], [4.238, 12.282, 11.364], [2.968, 12.684, 1.105], [6.124, 10.741, 3.366], [4.73, 1.896, 9.284], [9.06, 13.325, 2.603], [2.244, 4.985, 0.204], [5.29, 9.928, 7.617], [1.105, 11.449, 8.353], [8.382, 4.316, 1.616], [3.263, 7.402, 4.961], [1.99, 0.416, 6.319], [3.54, 1.613, 12.505], [8.623, 8.069, 3.949], [11.039, 0.019, 5.395], [11.881, 2.929, 10.716], [12.907, 6.867, 10.071], [9.826, 6.553, 12.672], [12.244, 4.433, 1.127], [5.328, 9.662, 13.932], [4.784, 4.511, 3.118], [12.023, 12.9, 10.485], [6.55, 13.489, 6.193]]}}, "run_times": ["melt and quench on a learned NEP in LAMMPS, and an anneal on PET-MAD-S 1.6, 6 runs (97 to 103 atoms): 912 to 1,251 s each on 4 vCPUs (AMD EPYC).", "r²SCAN+rVV10 relaxation in VASP, 6 runs (97 to 103 atoms): 560 to 1,204 s each on 16 vCPUs (AMD EPYC, Intel Xeon).", "r²SCAN response to a field in VASP, with no result, 2 runs: 115 to 136 s each on 16 vCPUs (AMD EPYC).", "r²SCAN+rVV10 elastic constants in VASP, 6 runs (97 to 103 atoms): 551 to 1,075 s each on 16 vCPUs (Intel Xeon).", "HSE06 levels in VASP, 4 runs (97 to 103 atoms): 115 to 286 s each on 16 vCPUs (AMD EPYC).", "r²SCAN optical spectrum in VASP, 4 runs (97 to 103 atoms): 284 to 574 s each on 16 vCPUs (AMD EPYC, Intel Xeon).", "r²SCAN response to a field in VASP, 2 runs (97 to 103 atoms): 2,121 to 2,762 s each on 16 vCPUs (AMD EPYC, Intel Xeon).", "r²SCAN+rVV10 force constants in VASP (97 atoms): 370 s on 16 vCPUs (Intel Xeon)."]}